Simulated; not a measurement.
{"formula": "Ba3SrGe2O8", "space_group": "P-3m1", "property": "dielectric response", "method": {"name": "r²SCAN perturbation theory, at 0 K", "program": "dft", "known_error": "In our tests against measurements, in r²SCAN, electronic permittivities of main-group and closed-shell compounds were typically 4% too high (65 crystals)."}, "notes": ["The indices and the reflectance, at normal incidence, hold well below the gap and above the vibrations, and the polarisability is by Clausius and Mossotti's relation. A single permittivity is a mean over directions, and the single index and the reflectance follow from the mean electronic permittivity. The principal indices are listed lowest first, and the birefringence is their spread.", "Tensors have x along a and y in the plane of a and b, and a Born tensor is that of the atom at its site's listed position, with a row for each direction of the field. An element's sites are numbered in the structure's order.", "The listed frequencies are harmonic, at Γ and transverse, with each degenerate set given once, and a negative one is imaginary. Stability away from Γ wasn't calculated.", "The remaining notes are on the crystal's structure and ground state.", "The gap in r²SCAN is typically 20 to 30% too narrow, by our tests."], "caution": "Some of these results are doubtful; see the notes after them.", "structure": {"cell": {"a": 5.999, "c": 7.609}, "sites": [["Ba", "1a", 0, 0, 0], ["Ba", "2d", "1/3", "2/3", 0.3351], ["Sr", "1b", 0, 0, 0.5], ["Ge", "2d", "1/3", "2/3", 0.794], ["O", "2d", "1/3", "2/3", 0.0207], ["O", "6i", 0.1771, 0.8229, 0.7026]], "relaxed_in": "r²SCAN", "starting_structure": "a calculated one from the Alexandria database"}, "values": {"static_permittivity": null, "electronic_permittivity": 3.38, "ionic_permittivity": null, "refractive_index": 1.84, "principal_refractive_indices": [1.811, 1.811, 1.891], "birefringence": 0.079, "reflectance_below_the_gap": 0.087, "electronic_polarisability_Å3_per_formula_unit": 25.0, "static_permittivity_tensor": null, "electronic_permittivity_tensor": [[3.28, 0, 0], [0, 3.28, 0], [0, 0, 3.57]], "born_charges_e": [{"site": "Ba1", "mean": 2.68, "tensor": [[2.6, 0, 0], [0, 2.6, 0], [0, 0, 2.82]]}, {"site": "Ba2", "mean": 2.72, "tensor": [[2.48, 0, 0], [0, 2.48, 0], [0, 0, 3.18]]}, {"site": "Sr", "mean": 2.69, "tensor": [[2.58, 0, 0], [0, 2.58, 0], [0, 0, 2.91]]}, {"site": "Ge", "mean": 3.08, "tensor": [[2.98, 0, 0], [0, 2.98, 0], [0, 0, 3.28]]}, {"site": "O1", "mean": -2.07, "tensor": [[-1.47, 0, 0], [0, -1.47, 0], [0, 0, -3.26]]}, {"site": "O2", "mean": -2.14, "tensor": [[-2.37, 0.3, -0.32], [0.3, -2.02, 0.18], [-0.26, 0.15, -2.02]]}], "infrared_active_frequencies_cm-1": [-62, 79, 92, 100, 143, 179, 224, 277, 328, 342, 712, 768, 820], "permittivity_that_each_adds": null, "other_optical_frequencies_cm-1": [-44, 45, 50, 77, 99, 146, 203, 282, 349, 408, 718, 790, 805], "highest_polar_longitudinal_frequency_cm-1": 875}, "ground_state": {"method": "r²SCAN", "program": "dft", "energy_above_hull_meV_per_atom": 36, "magnetic_order": "none"}, "notes_on_the_results": {"notes": ["The static permittivity is too unsure to count as a result. A vibration at Γ is imaginary, at 62i cm⁻¹, so in r²SCAN the crystal would distort, unless zero-point motion or heat holds it. The ions' response holds only at a minimum. Moving the atoms along the vibration at 62i cm⁻¹ would lower the space group to Cm or C2, or further, depending on how its components are combined. From the electrons and the real vibrations alone, the static permittivity would be 23.5 in the plane of a and b and 13.3 along c, with a mean of 20.1. That leaves out a polar vibration that came out imaginary or at zero, so a real crystal's value may be far higher for a field along that vibration's dipole.", "The lowest optical vibration's kinetic energy is 56% O and 41% Ba, and the highest one's 92% O.", "By site, the lowest vibration's kinetic energy is 43% O1, 40% Ba1 and 13% O2.", "The structure's symmetry forbids piezoelectricity."]}, "run_times": {"this_property": ["r²SCAN DFPT Γ-point phonons, permittivity and Born charges with their ground state (14 atoms, 36 k-points, further k-points of its own for the field's response): 31 s on 16 vCPUs (Intel Xeon)."]}}